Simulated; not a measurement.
{"formula": "CaTa4O11", "space_group": "P6_322", "property": "shifts of the vibrations at Γ with pressure", "method": {"name": "harmonic modes at Γ, from force constants by perturbation theory in r²SCAN, in cells with 2% less and more volume, with the shape and atoms relaxed", "program": "The DFT code, with our own scripts for the modes and their slopes", "known_error": "In our tests on 14 insulators without moments, half of 62 measured slopes, all under 10 cm⁻¹ per GPa, were met within 0.4, and nine in ten within 1.1."}, "notes": ["A Grüneisen parameter is −d ln ν/d ln V, and a slope is that times the frequency over the bulk modulus, both at zero pressure and 0 K.", "In our tests, two codes' Grüneisen parameters differed by up to 0.15 for lines above 170 cm⁻¹, and mostly by up to 0.4 for those from 90 to 150, and none under 90 was compared. For a line near 90 cm⁻¹ that pressure softens fast, they were −5.9 and −4.4.", "Polar modes are taken at their transverse frequencies.", "The values leave out spin–orbit coupling.", "The remaining notes are on the crystal's structure and ground state.", "In a wide-gap oxide of Ti, V, Nb, Ta, Mo or W, the gap in r²SCAN is typically 0 to 15% below the measured edge of absorption, by our tests.", "With spin–orbit coupling a gap in r²SCAN is usually too narrow, so it needn't be nearer the real one than the gap without."], "structure": {"cell": {"a": 6.222, "c": 12.287}, "sites": [["Ca", "2c", "1/3", "2/3", 0.25], ["Ta", "2d", "1/3", "2/3", 0.75], ["Ta", "6g", 0.6414, 0, 0], ["O", "4f", "1/3", "2/3", 0.034], ["O", "6g", 0.2457, 0, 0], ["O", "12i", 0.0545, 0.4343, 0.6557]], "relaxed_in": "r²SCAN", "starting_structure": "a measured one from the Crystallography Open Database"}, "values": {"highest_mode_slope_cm-1_per_GPa": 4.8, "highest_mode_gruneisen_parameter": 0.99, "least_gruneisen_parameter_of_modes_from_50_cm-1": -1.12, "modes": [{"frequency_cm-1": 63, "symmetry": "E2", "allowed_in": "Raman", "gruneisen_parameter": 0.0, "slope_cm-1_per_GPa": 0.0, "kinetic_energy_and_motion": "Ta 90%"}, {"frequency_cm-1": 99, "symmetry": "E1", "allowed_in": "Raman and infrared", "gruneisen_parameter": -0.3, "slope_cm-1_per_GPa": -0.2, "kinetic_energy_and_motion": "Ta 96%"}, {"frequency_cm-1": 104, "symmetry": "E2", "allowed_in": "Raman", "gruneisen_parameter": -0.6, "slope_cm-1_per_GPa": -0.3, "kinetic_energy_and_motion": "Ta 71%, Ca 18%"}, {"frequency_cm-1": 116, "symmetry": "E1", "allowed_in": "Raman and infrared", "gruneisen_parameter": 0.1, "slope_cm-1_per_GPa": 0.1, "kinetic_energy_and_motion": "Ta 59%, Ca 23%, O 18%"}, {"frequency_cm-1": 120, "symmetry": "A2", "allowed_in": "infrared", "gruneisen_parameter": 2.6, "slope_cm-1_per_GPa": 1.7, "kinetic_energy_and_motion": "Ta 54%, Ca 36%"}, {"frequency_cm-1": 135, "symmetry": "B1", "allowed_in": "neither Raman nor infrared", "gruneisen_parameter": 2.9, "slope_cm-1_per_GPa": 2.1, "kinetic_energy_and_motion": "Ca 65%, Ta 28%"}, {"frequency_cm-1": 135, "symmetry": "B2", "allowed_in": "neither Raman nor infrared", "gruneisen_parameter": -0.1, "slope_cm-1_per_GPa": -0.1, "kinetic_energy_and_motion": "Ta 71%, O 29%"}, {"frequency_cm-1": 148, "symmetry": "E2", "allowed_in": "Raman", "gruneisen_parameter": 1.3, "slope_cm-1_per_GPa": 1.0, "kinetic_energy_and_motion": "Ta 64%, O 34%"}, {"frequency_cm-1": 162, "symmetry": "B1", "allowed_in": "neither Raman nor infrared", "gruneisen_parameter": 0.9, "slope_cm-1_per_GPa": 0.8, "kinetic_energy_and_motion": "Ta 93%"}, {"frequency_cm-1": 172, "symmetry": "A2", "allowed_in": "infrared", "gruneisen_parameter": 2.49, "slope_cm-1_per_GPa": 2.3, "kinetic_energy_and_motion": "Ca 46%, O 40%"}, {"frequency_cm-1": 172, "symmetry": "A1", "allowed_in": "Raman", "gruneisen_parameter": 0.93, "slope_cm-1_per_GPa": 0.8, "kinetic_energy_and_motion": "Ta 95%"}, {"frequency_cm-1": 173, "symmetry": "E1", "allowed_in": "Raman and infrared", "gruneisen_parameter": 1.66, "slope_cm-1_per_GPa": 1.5, "kinetic_energy_and_motion": "Ta 59%, O 34%"}, {"frequency_cm-1": 176, "symmetry": "E2", "allowed_in": "Raman", "gruneisen_parameter": 0.92, "slope_cm-1_per_GPa": 0.9, "kinetic_energy_and_motion": "Ta 68%, O 28%"}, {"frequency_cm-1": 191, "symmetry": "E1", "allowed_in": "Raman and infrared", "gruneisen_parameter": -0.56, "slope_cm-1_per_GPa": -0.6, "kinetic_energy_and_motion": "O 68%, Ca 24%"}, {"frequency_cm-1": 198, "symmetry": "E2", "allowed_in": "Raman", "gruneisen_parameter": 1.59, "slope_cm-1_per_GPa": 1.7, "kinetic_energy_and_motion": "Ca 63%, Ta 19%, O 18%"}, {"frequency_cm-1": 205, "symmetry": "A2", "allowed_in": "infrared", "gruneisen_parameter": -0.75, "slope_cm-1_per_GPa": -0.8, "kinetic_energy_and_motion": "O 88%"}, {"frequency_cm-1": 210, "symmetry": "B2", "allowed_in": "neither Raman nor infrared", "gruneisen_parameter": -0.58, "slope_cm-1_per_GPa": -0.7, "kinetic_energy_and_motion": "O 82%, Ta 18%"}, {"frequency_cm-1": 216, "symmetry": "B1", "allowed_in": "neither Raman nor infrared", "gruneisen_parameter": -1.12, "slope_cm-1_per_GPa": -1.3, "kinetic_energy_and_motion": "O 96%"}, {"frequency_cm-1": 221, "symmetry": "E2", "allowed_in": "Raman", "gruneisen_parameter": -0.17, "slope_cm-1_per_GPa": -0.2, "kinetic_energy_and_motion": "O 95%"}, {"frequency_cm-1": 223, "symmetry": "E1", "allowed_in": "Raman and infrared", "gruneisen_parameter": 1.59, "slope_cm-1_per_GPa": 1.9, "kinetic_energy_and_motion": "O 42%, Ca 40%, Ta 18%"}, {"frequency_cm-1": 228, "symmetry": "A1", "allowed_in": "Raman", "gruneisen_parameter": -1.09, "slope_cm-1_per_GPa": -1.3, "kinetic_energy_and_motion": "O 100%"}, {"frequency_cm-1": 235, "symmetry": "B1", "allowed_in": "neither Raman nor infrared", "gruneisen_parameter": 0.56, "slope_cm-1_per_GPa": 0.7, "kinetic_energy_and_motion": "Ta 68%, Ca 26%"}, {"frequency_cm-1": 236, "symmetry": "B2", "allowed_in": "neither Raman nor infrared", "gruneisen_parameter": 1.27, "slope_cm-1_per_GPa": 1.6, "kinetic_energy_and_motion": "Ta 82%, O 18%"}, {"frequency_cm-1": 245, "symmetry": "E2", "allowed_in": "Raman", "gruneisen_parameter": 0.88, "slope_cm-1_per_GPa": 1.1, "kinetic_energy_and_motion": "O 65%, Ta 23%"}, {"frequency_cm-1": 246, "symmetry": "A2", "allowed_in": "infrared", "gruneisen_parameter": 1.08, "slope_cm-1_per_GPa": 1.4, "kinetic_energy_and_motion": "Ta 87%"}, {"frequency_cm-1": 276, "symmetry": "E1", "allowed_in": "Raman and infrared", "gruneisen_parameter": 1.42, "slope_cm-1_per_GPa": 2.1, "kinetic_energy_and_motion": "O 68%, Ta 32%"}, {"frequency_cm-1": 309, "symmetry": "B1", "allowed_in": "neither Raman nor infrared", "gruneisen_parameter": 0.9, "slope_cm-1_per_GPa": 1.5, "kinetic_energy_and_motion": "O 94%"}, {"frequency_cm-1": 316, "symmetry": "E1", "allowed_in": "Raman and infrared", "gruneisen_parameter": 0.69, "slope_cm-1_per_GPa": 1.2, "kinetic_energy_and_motion": "O 92%"}, {"frequency_cm-1": 317, "symmetry": "E2", "allowed_in": "Raman", "gruneisen_parameter": 0.81, "slope_cm-1_per_GPa": 1.4, "kinetic_energy_and_motion": "O 73%, Ta 26%"}, {"frequency_cm-1": 330, "symmetry": "E2", "allowed_in": "Raman", "gruneisen_parameter": 0.76, "slope_cm-1_per_GPa": 1.3, "kinetic_energy_and_motion": "O 95%"}, {"frequency_cm-1": 330, "symmetry": "A1", "allowed_in": "Raman", "gruneisen_parameter": 0.82, "slope_cm-1_per_GPa": 1.4, "kinetic_energy_and_motion": "O 99%"}, {"frequency_cm-1": 338, "symmetry": "A2", "allowed_in": "infrared", "gruneisen_parameter": 0.28, "slope_cm-1_per_GPa": 0.5, "kinetic_energy_and_motion": "O 77%, Ta 22%"}, {"frequency_cm-1": 341, "symmetry": "A2", "allowed_in": "infrared", "gruneisen_parameter": 1.46, "slope_cm-1_per_GPa": 2.6, "kinetic_energy_and_motion": "O 67%, Ta 30%"}, {"frequency_cm-1": 346, "symmetry": "E1", "allowed_in": "Raman and infrared", "gruneisen_parameter": 0.16, "slope_cm-1_per_GPa": 0.3, "kinetic_energy_and_motion": "O 82%, Ta 18%"}, {"frequency_cm-1": 347, "symmetry": "B2", "allowed_in": "neither Raman nor infrared", "gruneisen_parameter": 0.5, "slope_cm-1_per_GPa": 0.9, "kinetic_energy_and_motion": "O 93%"}, {"frequency_cm-1": 379, "symmetry": "E2", "allowed_in": "Raman", "gruneisen_parameter": 1.23, "slope_cm-1_per_GPa": 2.5, "kinetic_energy_and_motion": "O 80%, Ta 20%"}, {"frequency_cm-1": 390, "symmetry": "A2", "allowed_in": "infrared", "gruneisen_parameter": 0.63, "slope_cm-1_per_GPa": 1.3, "kinetic_energy_and_motion": "O 93%"}, {"frequency_cm-1": 393, "symmetry": "E1", "allowed_in": "Raman and infrared", "gruneisen_parameter": 1.2, "slope_cm-1_per_GPa": 2.5, "kinetic_energy_and_motion": "O 92%"}, {"frequency_cm-1": 407, "symmetry": "E1", "allowed_in": "Raman and infrared", "gruneisen_parameter": 1.51, "slope_cm-1_per_GPa": 3.3, "kinetic_energy_and_motion": "O 86%"}, {"frequency_cm-1": 411, "symmetry": "E2", "allowed_in": "Raman", "gruneisen_parameter": 1.39, "slope_cm-1_per_GPa": 3.0, "kinetic_energy_and_motion": "O 96%"}, {"frequency_cm-1": 415, "symmetry": "B2", "allowed_in": "neither Raman nor infrared", "gruneisen_parameter": 0.27, "slope_cm-1_per_GPa": 0.6, "kinetic_energy_and_motion": "O 92%"}, {"frequency_cm-1": 465, "symmetry": "B1", "allowed_in": "neither Raman nor infrared", "gruneisen_parameter": 0.2, "slope_cm-1_per_GPa": 0.5, "kinetic_energy_and_motion": "O 97%"}, {"frequency_cm-1": 473, "symmetry": "A1", "allowed_in": "Raman", "gruneisen_parameter": -0.05, "slope_cm-1_per_GPa": -0.1, "kinetic_energy_and_motion": "O 96%"}, {"frequency_cm-1": 479, "symmetry": "B1", "allowed_in": "neither Raman nor infrared", "gruneisen_parameter": 0.31, "slope_cm-1_per_GPa": 0.8, "kinetic_energy_and_motion": "O 99%"}, {"frequency_cm-1": 501, "symmetry": "E2", "allowed_in": "Raman", "gruneisen_parameter": 2.21, "slope_cm-1_per_GPa": 5.9, "kinetic_energy_and_motion": "O 98%; stretches Ta–O"}, {"frequency_cm-1": 502, "symmetry": "E1", "allowed_in": "Raman and infrared", "gruneisen_parameter": 2.31, "slope_cm-1_per_GPa": 6.2, "kinetic_energy_and_motion": "O 98%; stretches Ta–O"}, {"frequency_cm-1": 530, "symmetry": "A2", "allowed_in": "infrared", "gruneisen_parameter": 1.38, "slope_cm-1_per_GPa": 3.9, "kinetic_energy_and_motion": "O 95%; stretches Ta–O"}, {"frequency_cm-1": 536, "symmetry": "E2", "allowed_in": "Raman", "gruneisen_parameter": 2.03, "slope_cm-1_per_GPa": 5.8, "kinetic_energy_and_motion": "O 99%; stretches Ta–O"}, {"frequency_cm-1": 536, "symmetry": "B2", "allowed_in": "neither Raman nor infrared", "gruneisen_parameter": 0.93, "slope_cm-1_per_GPa": 2.7, "kinetic_energy_and_motion": "O 91%"}, {"frequency_cm-1": 545, "symmetry": "A1", "allowed_in": "Raman", "gruneisen_parameter": 0.71, "slope_cm-1_per_GPa": 2.1, "kinetic_energy_and_motion": "O 100%"}, {"frequency_cm-1": 583, "symmetry": "E1", "allowed_in": "Raman and infrared", "gruneisen_parameter": 1.6, "slope_cm-1_per_GPa": 5.0, "kinetic_energy_and_motion": "O 98%; stretches Ta–O"}, {"frequency_cm-1": 639, "symmetry": "A2", "allowed_in": "infrared", "gruneisen_parameter": 2.1, "slope_cm-1_per_GPa": 7.2, "kinetic_energy_and_motion": "O 100%; stretches Ta–O"}, {"frequency_cm-1": 640, "symmetry": "B2", "allowed_in": "neither Raman nor infrared", "gruneisen_parameter": 2.08, "slope_cm-1_per_GPa": 7.1, "kinetic_energy_and_motion": "O 100%; stretches Ta–O"}, {"frequency_cm-1": 643, "symmetry": "E1", "allowed_in": "Raman and infrared", "gruneisen_parameter": 1.78, "slope_cm-1_per_GPa": 6.1, "kinetic_energy_and_motion": "O 99%; stretches Ta–O"}, {"frequency_cm-1": 648, "symmetry": "E2", "allowed_in": "Raman", "gruneisen_parameter": 1.72, "slope_cm-1_per_GPa": 5.9, "kinetic_energy_and_motion": "O 99%; stretches Ta–O"}, {"frequency_cm-1": 673, "symmetry": "E1", "allowed_in": "Raman and infrared", "gruneisen_parameter": 1.79, "slope_cm-1_per_GPa": 6.4, "kinetic_energy_and_motion": "O 99%; stretches Ta–O"}, {"frequency_cm-1": 692, "symmetry": "E2", "allowed_in": "Raman", "gruneisen_parameter": 1.69, "slope_cm-1_per_GPa": 6.2, "kinetic_energy_and_motion": "O 99%; stretches Ta–O"}, {"frequency_cm-1": 838, "symmetry": "B1", "allowed_in": "neither Raman nor infrared", "gruneisen_parameter": 0.99, "slope_cm-1_per_GPa": 4.4, "kinetic_energy_and_motion": "O 95%; stretches Ta–O"}, {"frequency_cm-1": 887, "symmetry": "E1", "allowed_in": "Raman and infrared", "gruneisen_parameter": 1.17, "slope_cm-1_per_GPa": 5.5, "kinetic_energy_and_motion": "O 100%; stretches Ta–O"}, {"frequency_cm-1": 891, "symmetry": "E2", "allowed_in": "Raman", "gruneisen_parameter": 1.15, "slope_cm-1_per_GPa": 5.5, "kinetic_energy_and_motion": "O 100%; stretches Ta–O"}, {"frequency_cm-1": 895, "symmetry": "B2", "allowed_in": "neither Raman nor infrared", "gruneisen_parameter": 0.98, "slope_cm-1_per_GPa": 4.7, "kinetic_energy_and_motion": "O 96%; stretches Ta–O"}, {"frequency_cm-1": 904, "symmetry": "A1", "allowed_in": "Raman", "gruneisen_parameter": 0.99, "slope_cm-1_per_GPa": 4.8, "kinetic_energy_and_motion": "O 100%; stretches Ta–O"}], "bulk_modulus_GPa": 188, "percent_change_of_axes_for_1_percent_of_volume": {"a": 0.36, "c": 0.28}}, "ground_state": {"method": "r²SCAN", "program": "dft", "energy_above_hull_meV_per_atom": 0, "magnetic_order": "none"}, "notes_on_the_results": {"notes": ["A separate calculation of its harmonic spectrum, by frozen waves, found no imaginary mode at its own wavevectors."]}, "run_times": {"this_property": ["r²SCAN relaxation in a fixed cell, 7 runs (32 atoms, 108 k-points): from 17 s (2 steps) to 37 s (5 steps) on 16 vCPUs (AMD EPYC), summing to 3.1 min.", "r²SCAN DFPT Γ-point phonons with their ground state, 3 runs (32 atoms, 32 k-points): 76 to 97 s each on 16 vCPUs (AMD EPYC), summing to 4.4 min.", "Together these used 2.0 vCPU-hours."]}}